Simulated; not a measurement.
{"material": "amorphous SiO₂/largely crystalline HfO₂ with an oxide layer of Ba, at 3.6×10¹⁴ cations/cm²", "family": "thinner and thicker dipole layers between amorphous silica and largely crystalline hafnia", "design": {"dopant": "Ba", "codopant": null, "share": 50, "cations": 4}, "added_cations_1e14_per_cm2": {"Ba": 3.63}, "method": "Learned potentials made this structure. NEP89 quenched the two films, and PET-MAD relaxed them, and then, with every mass set to 25 u, melted the middle of the stack at 5000 K, held it at 3200 K for 4.5 ps, cooled it to 1400 K in 9 ps and then to 100 K, and relaxed it. r²SCAN at 500 eV (PAW, Γ point, dipole correction) then relaxed it for up to 12 steps, towards 0.12 eV/Å. Atoms tagged 0 stayed where the potentials put them, and those tagged 2 moved as one body. The undoped stacks' and crystalline oxides' values were calculated beforehand in the DFT code, with the same PAW files. A threshold shift is the vacuum step of a blank, which is the same stack with a layer of HfO₂, less this stack's. The blank's layer has as many cations as this one. What HSE06 adds to the blank is taken from a blank with eight. No cell was tested for whether bonds still join the silica to the hafnia.", "check_against_measurements": "At this dose the method failed its check. With La, Al and Y, mean shifts from the blank were 0.165 V off, where predicting no shift gives 0.166, though the three came out in the measured order. From the stack with no layer, which wasn't the check's zero, they were 0.05 V off. The measured values were interpolated or scaled from other doses, and the other elements and quantities are unchecked at this one. No measured shift was compared for Ba.", "limits": "There is no silicon channel, gate metal or fixed charge, and the layer was put at the interface by hand. The potentials have no explicit long-range electrostatics. PET-MAD's energies favour large dipoles more than r²SCAN's do, so it probably exaggerates differences between layers. The slab's free faces can set its gap. The melt's height is fixed by an assumed volume for each oxide, which the added thickness mostly repeats.", "note": "This is one small glass. Its step scatters from glass to glass by 0.6 to 1.2 V, depending on the layer, so only the mean of many is a prediction. A state's shares are as the DFT code divides it among the atoms, and another division would give other shares.", "zero_of_the_shifts": "The blank only adds HfO₂ to HfO₂, which should shift nothing, yet its vacuum step lies 0.21 ± 0.05 V from that of the stack with no layer, for an unknown cause. So the zero of these shifts is unsure by about that much, and those from the blank were mostly more negative than the measured ones.", "threshold_shift_of_all_cells_V": {"mean": -0.871, "standard_error": 0.087, "cells": 127, "mean_from_the_stack_with_no_layer": -0.658}, "r2SCAN": {"vacuum_step_hafnia_less_silica_eV": 0.254, "slab_gap_eV": 3.818, "highest_filled_state_shares": {"O": 0.95, "Si": 0.0, "Hf": 0.05, "Ba": 0.0}, "lowest_empty_state_shares": {"O": 0.69, "Si": 0.28, "Hf": 0.0, "Ba": 0.02}, "threshold_shift_V": -2.136, "largest_force_left_eV_per_angstrom": 0.101, "dopants": {"Ba": {"effective_coordination_number": 5.22, "oxygen_bond_angstrom": 2.649, "share_of_its_oxygens_on_Si": 0.75, "share_of_its_oxygens_on_Hf": 0.5}}, "Si_O_Si_bridges": 41, "oxygens_on_one_Si": 14, "O_O_bonds": 0}, "structure_from_the_learned_potentials": {"cell_angstrom": [10.5, 10.5, 28.0], "elements": "O O Si O O O O Si O O O Si O O O Si O Si Si O O O O O O O Si O Si Si O O O Si O O Si O Si O Si O O O O Si O O Si O Si O O O O Si O O Si O O Si Si O O Si Si O Si Si O O O Hf O Hf O Hf Hf Hf Hf Hf O O O O O Hf O O O O O O O Hf O Hf O Hf O Hf O O Hf O Hf O Hf O O O Hf O O O O Hf O O O O O Hf O Hf Hf O O O Hf O Hf O O O O Hf O Hf O O O O Ba O O O O Ba Ba Ba", "tags": "01110110011110011111010011011001010100000110011000001100011110110000110111122212122222121112121122212221112212111122212212121121121111112222212111111111", "positions_angstrom": [[8.967, 6.445, 8.38], [0.157, 1.088, 13.372], [9.685, 2.308, 13.925], [4.993, 6.807, 9.905], [9.405, 0.626, 8.266], [1.085, 5.213, 12.538], [9.514, 4.858, 10.606], [9.169, 3.607, 6.511], [5.308, 5.463, 5.552], [2.386, 9.814, 16.904], [8.637, 7.047, 14.02], [9.082, 8.547, 14.382], [3.544, 8.821, 12.459], [7.286, 8.563, 8.143], [1.901, 3.538, 7.793], [10.271, 10.408, 12.318], [7.366, 0.36, 9.624], [1.998, 4.315, 9.216], [8.941, 0.019, 9.652], [2.808, 9.64, 9.978], [4.008, 9.13, 7.632], [3.581, 4.742, 9.388], [6.119, 5.39, 7.984], [0.86, 5.498, 9.053], [3.289, 0.879, 12.025], [4.001, 3.206, 15.445], [3.455, 10.267, 8.628], [6.327, 4.174, 14.537], [2.744, 9.907, 11.575], [6.698, 5.622, 6.433], [3.082, 10.198, 5.47], [9.654, 0.592, 10.973], [2.336, 0.606, 7.804], [5.851, 0.348, 10.146], [7.866, 4.524, 6.086], [8.202, 1.673, 14.096], [9.377, 0.523, 6.639], [7.292, 7.122, 6.077], [1.704, 3.716, 6.19], [3.676, 7.601, 5.337], [1.979, 0.696, 6.209], [1.199, 9.726, 12.012], [9.195, 9.418, 12.968], [3.804, 6.419, 7.517], [4.608, 0.813, 9.15], [4.824, 8.426, 13.415], [5.838, 1.356, 11.379], [8.884, 2.026, 6.186], [8.414, 7.812, 9.054], [9.402, 3.874, 8.096], [4.685, 5.792, 8.708], [0.396, 0.261, 6.061], [1.339, 3.524, 10.516], [5.101, 1.43, 13.864], [2.661, 4.949, 5.627], [9.754, 5.168, 9.001], [0.123, 4.007, 5.828], [5.573, 9.825, 16.705], [5.66, 3.37, 15.716], [5.602, 7.304, 12.366], [7.496, 7.373, 10.403], [7.172, 8.71, 6.509], [0.267, 4.235, 11.596], [4.304, 3.368, 12.185], [8.358, 9.813, 6.14], [4.127, 9.036, 6.016], [3.829, 6.07, 5.934], [2.122, 2.226, 5.633], [5.947, 7.744, 10.798], [4.637, 1.843, 12.368], [5.762, 9.239, 5.843], [9.417, 8.936, 9.582], [9.471, 4.914, 16.941], [3.463, 3.418, 17.394], [9.752, 3.361, 12.611], [3.945, 9.519, 21.128], [0.443, 5.638, 22.608], [2.192, 1.682, 22.232], [6.684, 0.528, 14.794], [7.44, 4.275, 21.138], [5.772, 5.782, 18.512], [2.193, 6.935, 22.236], [9.183, 5.685, 20.657], [7.445, 8.083, 22.663], [9.181, 0.434, 20.645], [0.443, 8.081, 22.659], [4.048, 9.706, 18.926], [0.442, 4.272, 21.134], [7.416, 10.036, 18.699], [9.967, 10.36, 16.872], [10.447, 2.959, 15.18], [5.696, 8.404, 20.848], [3.904, 7.004, 18.484], [2.192, 5.684, 20.653], [9.11, 7.621, 17.08], [0.459, 8.624, 17.147], [7.44, 2.83, 22.661], [7.442, 9.521, 21.129], [9.189, 3.158, 20.845], [9.111, 5.991, 18.551], [9.192, 8.405, 20.845], [0.441, 9.52, 21.13], [7.437, 0.388, 22.603], [0.389, 4.534, 19.046], [7.292, 8.45, 17.209], [0.585, 9.715, 19.014], [9.188, 1.684, 22.231], [5.691, 3.158, 20.847], [2.12, 0.62, 18.512], [5.694, 5.687, 20.655], [1.947, 4.667, 16.999], [6.166, 1.883, 16.282], [0.043, 3.246, 17.385], [3.99, 1.762, 18.496], [3.944, 0.385, 22.602], [2.194, 3.155, 20.842], [0.443, 2.828, 22.654], [9.356, 0.663, 18.525], [5.69, 0.435, 20.643], [3.943, 8.079, 22.659], [7.433, 4.675, 19.044], [2.193, 8.405, 20.844], [5.786, 7.178, 16.846], [5.694, 6.934, 22.241], [0.079, 8.523, 15.047], [3.906, 8.228, 16.865], [5.69, 1.681, 22.232], [4.155, 7.808, 14.749], [3.839, 4.56, 19.038], [0.434, 0.387, 22.601], [5.492, 0.453, 18.418], [0.494, 1.794, 18.937], [2.067, 6.014, 18.531], [8.829, 2.295, 17.662], [7.94, 9.343, 15.322], [1.935, 2.073, 17.011], [7.439, 5.638, 22.619], [9.191, 6.935, 22.241], [3.939, 2.827, 22.661], [3.943, 4.271, 21.136], [2.19, 0.432, 20.649], [0.415, 7.116, 18.696], [3.942, 5.637, 22.61], [7.338, 7.173, 18.809], [2.375, 0.929, 14.812], [5.588, 9.292, 10.572], [5.906, 9.544, 13.659], [5.446, 4.273, 17.096], [2.08, 7.284, 16.722], [3.592, 5.156, 13.551], [0.265, 5.86, 14.978], [7.546, 5.211, 12.704]]}, "structure_after_r2SCAN": {"cell_angstrom": [10.5, 10.5, 28.0], "elements": "O O Si O O O O Si O O O Si O O O Si O Si Si O O O O O O O Si O Si Si O O O Si O O Si O Si O Si O O O O Si O O Si O Si O O O O Si O O Si O O Si Si O O Si Si O Si Si O O O Hf O Hf O Hf Hf Hf Hf Hf O O O O O Hf O O O O O O O Hf O Hf O Hf O Hf O O Hf O Hf O Hf O O O Hf O O O O Hf O O O O O Hf O Hf Hf O O O Hf O Hf O O O O Hf O Hf O O O O Ba O O O O Ba Ba Ba", "tags": "01110110011110011111010011011001010100000110011000001100011110110000110111122212122222121112121122212221112212111122212212121121121111112222212111111111", "positions_angstrom": [[8.967, 6.445, 8.38], [0.118, 1.159, 13.337], [9.656, 2.397, 13.88], [4.995, 6.794, 9.918], [9.405, 0.626, 8.266], [1.087, 5.272, 12.447], [9.506, 4.88, 10.586], [9.169, 3.607, 6.511], [5.308, 5.463, 5.552], [2.422, 10.164, 16.754], [8.717, 7.216, 14.014], [9.094, 8.746, 14.302], [3.531, 8.788, 12.376], [7.286, 8.563, 8.143], [1.901, 3.538, 7.793], [10.267, 10.492, 12.267], [7.365, 0.373, 9.612], [1.993, 4.312, 9.216], [8.938, 0.033, 9.652], [2.785, 9.615, 9.944], [4.008, 9.13, 7.632], [3.575, 4.746, 9.374], [6.119, 5.39, 7.984], [0.86, 5.498, 9.053], [3.286, 0.856, 11.956], [4.014, 3.499, 15.286], [3.455, 10.267, 8.628], [6.321, 4.326, 14.329], [2.717, 9.896, 11.538], [6.698, 5.622, 6.433], [3.082, 10.198, 5.47], [9.694, 0.678, 10.905], [2.336, 0.606, 7.804], [5.854, 0.355, 10.144], [7.866, 4.524, 6.086], [8.168, 1.813, 14.081], [9.377, 0.523, 6.639], [7.292, 7.122, 6.077], [1.704, 3.716, 6.19], [3.676, 7.601, 5.337], [1.979, 0.696, 6.209], [1.174, 9.761, 11.979], [9.134, 9.52, 12.831], [3.804, 6.419, 7.517], [4.608, 0.813, 9.15], [4.834, 8.544, 13.362], [5.84, 1.368, 11.369], [8.884, 2.026, 6.186], [8.414, 7.812, 9.054], [9.402, 3.874, 8.096], [4.685, 5.792, 8.708], [0.396, 0.261, 6.061], [1.318, 3.506, 10.488], [5.008, 1.556, 13.821], [2.661, 4.949, 5.627], [9.754, 5.168, 9.001], [0.123, 4.007, 5.828], [5.65, 10.16, 16.51], [5.67, 3.624, 15.578], [5.633, 7.373, 12.365], [7.493, 7.372, 10.392], [7.172, 8.71, 6.509], [0.267, 4.25, 11.56], [4.17, 3.356, 12.018], [8.358, 9.813, 6.14], [4.127, 9.036, 6.016], [3.829, 6.07, 5.934], [2.122, 2.226, 5.633], [5.949, 7.76, 10.788], [4.589, 1.87, 12.288], [5.762, 9.239, 5.843], [9.404, 8.944, 9.588], [9.554, 5.252, 16.736], [3.493, 3.76, 17.236], [9.742, 3.393, 12.537], [3.996, 9.868, 20.948], [0.494, 5.986, 22.428], [2.243, 2.031, 22.052], [6.599, 0.676, 14.749], [7.491, 4.624, 20.958], [5.824, 6.098, 18.35], [2.244, 7.283, 22.056], [9.234, 6.034, 20.477], [7.496, 8.431, 22.483], [9.232, 0.783, 20.465], [0.494, 8.429, 22.479], [4.14, 10.043, 18.704], [0.493, 4.62, 20.954], [7.451, 10.376, 18.545], [9.972, 10.684, 16.7], [10.461, 3.123, 15.062], [5.747, 8.753, 20.668], [3.938, 7.347, 18.379], [2.243, 6.033, 20.473], [9.155, 7.936, 16.95], [0.49, 8.952, 17.012], [7.491, 3.178, 22.481], [7.493, 9.87, 20.949], [9.24, 3.507, 20.665], [9.165, 6.306, 18.372], [9.243, 8.753, 20.664], [0.492, 9.868, 20.95], [7.488, 0.736, 22.423], [0.436, 4.874, 18.86], [7.344, 8.762, 17.124], [0.62, 10.067, 18.837], [9.239, 2.033, 22.051], [5.742, 3.507, 20.667], [2.153, 0.975, 18.356], [5.745, 6.035, 20.475], [2.008, 5.019, 16.816], [6.135, 2.154, 16.207], [0.064, 3.551, 17.22], [4.016, 2.108, 18.352], [3.995, 0.734, 22.422], [2.245, 3.504, 20.662], [0.494, 3.177, 22.474], [9.374, 0.997, 18.357], [5.741, 0.784, 20.463], [3.994, 8.428, 22.479], [7.481, 4.992, 18.845], [2.244, 8.754, 20.664], [5.83, 7.514, 16.755], [5.745, 7.282, 22.061], [0.109, 8.816, 14.911], [3.944, 8.572, 16.799], [5.742, 2.029, 22.052], [4.183, 7.992, 14.718], [3.896, 4.901, 18.855], [0.486, 0.736, 22.421], [5.55, 0.846, 18.235], [0.514, 2.13, 18.769], [2.101, 6.354, 18.376], [8.837, 2.633, 17.511], [7.935, 9.543, 15.192], [1.966, 2.426, 16.875], [7.49, 5.987, 22.439], [9.242, 7.284, 22.06], [3.99, 3.176, 22.481], [3.994, 4.62, 20.955], [2.241, 0.781, 20.469], [0.453, 7.46, 18.558], [3.994, 5.986, 22.43], [7.399, 7.492, 18.69], [2.351, 1.244, 14.708], [5.582, 9.293, 10.518], [5.885, 9.704, 13.516], [5.482, 4.603, 16.897], [2.12, 7.643, 16.62], [3.716, 5.294, 13.291], [0.469, 6.172, 14.848], [7.723, 5.42, 12.709]]}, "run_times": ["melt and quench of 2 cells with the learned potential PET-MAD, 64 runs (152 atoms): 2,449 to 5,325 s each on 4 vCPUs (AMD EPYC, Intel Xeon).", "r²SCAN relaxation, 127 runs (152 atoms): 85 to 1,193 s each on 16 vCPUs (AMD EPYC, Intel Xeon).", "HSE06 single point, 4 runs (152 atoms): 328 to 542 s each on 16 vCPUs (AMD EPYC)."]}